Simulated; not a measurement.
{"formula": "CuInZrTe3", "space_group": "P2_1/m", "property": "band gap", "method": {"name": "HSE06, without phonons or spin–orbit coupling, but for the values that name the coupling", "program": "dft", "known_error": "In our tests on nine compounds of Cu with an early transition metal, HSE06 was usually too wide, by 0.3 eV on average, and in two such oxides of Ag it was within 0.25."}, "notes": ["HSE06's band edges were sought on its k-mesh, at points where the ground state's bands lie at or near their edges, and where its own levels pointed to a narrower gap. So a place that symmetry doesn't fix is usually taken from those bands, and is only rough.", "The change that spin–orbit coupling makes to the gap is from HSE06 made self-consistent with it.", "Coordinates of k are in the reciprocal axes of the conventional cell."], "caution": "Some of these results are doubtful; see the notes after them.", "structure": {"cell": {"a": 8.471, "b": 4.063, "c": 10.505, "beta": 110.49}, "sites": [["Cu", "2e", 0.0816, 0.25, 0.1032], ["In", "2e", 0.282, 0.25, 0.7973], ["Zr", "2e", 0.7093, 0.25, 0.6736], ["Te", "2e", 0.058, 0.25, 0.3442], ["Te", "2e", 0.5582, 0.25, 0.3698], ["Te", "2e", 0.7541, 0.25, 0.9518]], "relaxed_in": "r²SCAN+rVV10", "starting_structure": "a calculated one from the Alexandria database"}, "values": {"band_gap_eV": 0.22, "gap_type": "indirect", "valence_top_at": "near k = (0.35, 0.04, −0.37)", "conduction_bottom_at": "near k = (0.17, 0, 0.12)", "least_direct_gap_eV": 0.45, "least_direct_gap_at": "near k = (0.28, 0, −0.32)", "band_gap_with_spin_orbit_eV": 0.16, "least_direct_gap_with_spin_orbit_eV": 0.39}, "ground_state": {"method": "r²SCAN+rVV10", "program": "dft", "energy_above_hull_meV_per_atom": 67, "band_gap_eV": 0.06, "band_gap_with_spin_orbit_eV": 0.0, "magnetic_order": "none"}, "notes_on_the_results": {"notes": ["In so narrow a gap the coupling may have inverted the bands, which this calculation doesn't check.", "The remaining notes are on the crystal's structure and ground state.", "Spin–orbit coupling takes the ground state's density of states at the Fermi level from 0.00 to 0.03 per eV per atom."]}, "run_times": {"this_property": ["HSE06 single point with band energies, 9 runs (12 atoms): from 17 s (12 k-points, bands at 11 k-points) to 41 s (48 k-points, bands at 9 k-points) on 16 vCPUs (AMD EPYC), summing to 4.7 min.", "HSE06 single point, 3 runs (12 atoms): from 13 s (12 k-points) to 26 s (48 k-points) on 16 vCPUs (AMD EPYC), summing to 60 s.", "HSE06+SOC single point with band energies, 3 runs (12 atoms, 30 k-points): from 3.4 min (bands at 3 k-points) to 5.4 min (bands at 13 k-points) on 16 vCPUs (AMD EPYC), summing to 14 min.", "Together these used 5.1 vCPU-hours."]}}